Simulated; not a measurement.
{"formula": "YAg2Sn", "space_group": "Pmmn", "property": "Bader charges", "method": {"name": "r²SCAN, with Bader's analysis of the density", "program": "our DFT code", "known_error": "In our tests on over 100 crystals, our DFT code's and VASP's mean charges of an element differed by 0.01 e in the median, and by about 0.3 e at most, in perchlorates, where our DFT code's match a calculation with all the electrons."}, "notes": ["A Bader charge is not an oxidation state: in a salt it's usually smaller, and in an alloy it also counts how the atoms share the space.", "Our own script averages the atoms' charges, and gives any maximum of the density on a bond between two like atoms of a non-metal or metalloid to those atoms.", "Electrons between the atoms, as in an electride, count as an atom's unless the density has a maximum there.", "The values leave out spin–orbit coupling."], "values": {"mean_charges_e": {"Y": 1.67, "Ag": -0.53, "Sn": -0.62}, "mean_basin_volumes_Å3": {"Y": 16.8, "Ag": 22.4, "Sn": 26.9}}, "structure": {"origin_choice": 2, "cell": {"a": 4.689, "b": 6.152, "c": 6.136}, "sites": [["Y", "2a", 0.25, 0.25, 0.108], ["Ag", "4e", 0.25, 0.5094, 0.6442], ["Sn", "2b", 0.25, 0.75, 0.2422]], "relaxed_in": "r²SCAN", "starting_structure": "a calculated one from the Alexandria database"}, "ground_state": {"method": "r²SCAN", "program": "our DFT code", "energy_above_hull_meV_per_atom": 104, "magnetic_order": "none"}, "run_times": {"this_property": ["Our DFT code, r²SCAN single point with Bader charges (8 atoms, 504 k-points): 55 s on 4 vCPUs (Intel Xeon)."]}}